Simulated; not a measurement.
{"formula": "CdGa2O4", "space_group": "Fd-3m", "property": "relaxed structure and formation energy", "method": {"name": "r²SCAN", "program": "dft", "known_error": "On oxides and halides in our tests, it missed measured formation enthalpies by 0.07 eV per atom and volumes by 1% on average. Its competing phases and elements may have used any of our builds. Put on one zero, their energies agreed within 0.13 meV per atom in nine of ten, but about one magnetic run in fifty ended in another state."}, "notes": ["A learned potential took the relaxation's first steps, and DFT finished it. No distortion of lower symmetry was looked for, except any that an order of spins or orbitals brings, so the crystal may be unstable against one.", "The hull is built from a list of measured and predicted phases of these elements, in the same method. Most of those were relaxed by a learned potential and then loosely by DFT, which in a few left the potential's cell as it was.", "The formation energy is relative to hcp Cd, α-Ga and O₂ molecules.", "The relaxed crystal is itself among the listed phases, one from the Materials Project.", "The gap of an oxide of Zn, Cd, In or tetravalent Sn in r²SCAN is often half the real one."], "structure": {"origin_choice": 2, "cell": {"a": 8.613}, "sites": [["Cd", "8a", 0.125, 0.125, 0.125], ["Ga", "16d", 0.5, 0.5, 0.5], ["O", "32e", 0.2681, 0.2681, 0.2681]], "relaxed_in": "r²SCAN", "before_relaxation": {"source": "a calculated one from the Materials Project", "space_group": "Fd-3m", "origin_choice": 2, "cell": {"a": 8.636}, "sites": [["Cd", "8a", 0.125, 0.125, 0.125], ["Ga", "16d", 0.5, 0.5, 0.5], ["O", "32e", 0.2682, 0.2682, 0.2682]]}}, "values": {"formation_energy_eV_per_atom": -1.862, "energy_above_hull_meV_per_atom": 0, "cohesive_energy_eV_per_atom": 4.45, "band_gap_eV": 2.35, "gap_is_direct": false, "least_direct_gap_eV": 2.46, "density_g_per_cm3": 6.57, "volume_Å3_per_atom": 11.41, "magnetic_order": "none", "dimensions_of_bonding": 3, "is_polar": false, "nearest_neighbours_Å": {"Ga–O": 2.01, "Cd–O": 2.13}, "neighbours": {"Cd": "4 O at 2.13 Å [CdO₄ tetrahedron]", "Ga": "6 O at 2.01 Å [GaO₆ octahedron, angles 81 to 99°]", "O": "3 Ga at 2.01 Å and 1 Cd at 2.13 Å"}, "shortest_distances_of_other_pairs_Å": {"Ga–Ga": 3.05, "Cd–Ga": 3.57, "Cd–Cd": 3.73}, "lowest_mixture_of_other_formulas": [{"formula": "Ga2O3", "space_group": "C2/m", "share_of_atoms": 0.714, "formation_energy_eV_per_atom": -2.087, "structure_is_from": "the Materials Project"}, {"formula": "CdO", "space_group": "Fm-3m", "share_of_atoms": 0.286, "formation_energy_eV_per_atom": -1.257, "structure_is_from": "the Materials Project"}], "energy_above_that_mixture_meV_per_atom": -12}, "measured": ["Measured: band gap 3.5 eV (powder, diffuse reflectance).", "Measured: density 6.62 g/cm³ (spinel, X-ray density).", "Measured: formation enthalpy -324.1 kcal/mol (298 K)."], "notes_on_the_results": {"notes": ["Through its 4 O, Cd shares corners with 12 Ga. Through its 6 O, Ga shares edges with 6 Ga, and corners with 6 Cd.", "Learned potentials relaxed some other structures of this formula and put them higher, and DFT didn't calculate them, so one may still be lower. The nearest are in space groups R3m and Pnma, and are estimated to lie about 35 and 35 meV per atom higher.", "No moments survive from a start with parallel spins.", "The band gap is indirect, from a point near k = (0.57, 0.57, 0) to Γ. The least direct gap lies at Γ. Here k is in the reciprocal axes of the conventional cell."]}, "run_times": {"relaxation_and_ground_state": ["The learned potential PET-MAD, first guess at the structure, which DFT may not use (14 atoms): 18 s on 4 vCPUs (Intel Xeon).", "r²SCAN single point, 2 runs (14 atoms): 13 s (6×6×6 k-mesh) and 14 s (4×4×4 k-mesh, spin-polarised) on 4 vCPUs (Intel Xeon).", "r²SCAN relaxation (14 atoms, 4×4×4 k-mesh, 4 steps): 7 s on 4 vCPUs (Intel Xeon 6975P-C).", "r²SCAN single point with band energies, 2 runs (14 atoms, 4×4×4 k-mesh): 4 s (bands at 9 k-points) and 7 s (bands at 33 k-points) on 4 vCPUs.", "Together these used 4.2 vCPU-minutes."]}}